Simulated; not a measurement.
{"subject": "Diffusion of one Zn adatom on Nb(110)", "series": ["Adatoms on Nb(110), in which the adatom changes", "Zn adatoms on metals' bcc (110) faces, in which the substrate's metal changes"], "substrate": "The cell has Nb₆₄ and one adatom, in 11.41 × 11.41 Å at 109°, and is 22.5 Å high. It was cut from the bcc crystal (a = 3.294 Å in r²SCAN+rVV10), with close-packed rows along x, and its lowest 32 atoms are held. The clean slab was relaxed in each semilocal method, also from one random shake, which found nothing lower by over 0.02 eV. No other reconstruction was tried, whatever the real face does.", "method": {"r²SCAN+rVV10": "Plane-wave PAW in the DFT code, with a cutoff of 450 eV (the middle of a smooth one), 3 × 3 k-points centred on Γ, Gaussian smearing of 0.15 eV extrapolated to zero, and a dipole correction. Sites and saddles were run without spin, unless a test of each found a lower magnetic state. Each site and saddle is converged to 0.03 eV/Å on DFT's own forces, and each saddle's DFT curvature along its path is negative or nearly zero, unless a doubt says otherwise. Forces had an SCF tolerance of 1e-6 eV an atom, which is looser than the default. Each energy had the default, and the program's search for lower electronic states.", "PBEsol": "Converged in the same way at its own lattice constant (-0.7%), with a cutoff of 420 eV. Its points began at r²SCAN+rVV10's, and it had no search of its own for other sites or paths.", "RPBE": "Converged in the same way at its own lattice constant (+1.1%), with a cutoff of 420 eV. Its points began at r²SCAN+rVV10's, and it had no search of its own for other sites or paths.", "search": "The learned potential PET-MAD-S v1.6.0, corrected to this case's 14 r²SCAN+rVV10 points, proposed the structures. From 6 unlike places it found 1 site and traced 2 paths between sites, and 6 exchanges with one surface atom, of which DFT followed the lowest if it came within about 0.6 eV of the hops. Every energy here is DFT's, but which sites a saddle joins, and the stability of each point in other directions, rest on that corrected potential. An exchange that DFT didn't follow can still end far below the adatom's lowest site.", "left_out": "The energies have no zero-point or thermal part, and no spin–orbit coupling. The cell is neutral, and the surface has no defects but those named."}, "known_errors": ["Against 87 measured barriers on flat faces, mostly of metals, r²SCAN+rVV10's median error is 26% (0.08 eV), more often too high than too low, which misses our mark of 20%. Between cases that share an adatom or a substrate and differ by over 0.1 eV, it has the right order in 169 of 186 pairs, with a mean error of 47% of the mean difference. The measurements have errors too, and those of different laboratories sometimes differ severalfold. On the 67 that all three have, the median errors are 25% in r²SCAN+rVV10, 26% in PBEsol and 19% in RPBE.", "Against 26 measured adsorption energies of metal atoms, nearly all on metals, r²SCAN+rVV10's median error is 26% (0.53 eV; always guessing the measured median gives 15%), and it binds too strongly in 21. That misses our mark of 10%.", "A harder search from other starts, begun on another potential, was made for 24 random cases of this sort. It changed none of 31 barriers by over 0.03 eV, and 2 more had a value in only one of the searches. Rearranged structures are only met by chance, and it met one over 0.1 eV below the usual search's lowest in 1 of those cases. In one its lowest site was 1.6 eV (20%) higher.", "In 15 random cases on flat metals, two more layers with a finer k-mesh and more vacuum changed barriers by a mean of 0.01 eV (2% of their mean size) and at most 0.03 eV, and adsorption energies by a mean of 0.04 eV (1% or less of their mean size) and at most 0.14 eV. In 1 case the larger cell gave no barrier. In one more the two cells' lowest sites were unlike structures, 2.8 eV apart.", "In 11 random cases on flat metals, a wider cell changed barriers by a mean of 0.01 eV (3% of their mean size) and at most 0.07 eV, and adsorption energies by a mean of 0.04 eV (1% of their mean size) and at most 0.11 eV. In one more the two cells' lowest sites were unlike structures, 1.1 eV apart."], "meanings": "An adsorption energy is from the clean slab and the free atom, and is negative where the atom binds. A barrier for hopping is the highest saddle on the lowest route that was found from the adatom's lowest site to a copy of it, less that site's energy. A structure counts as rearranged, and not as a site, if an atom of the slab has left its place, or if the adatom lies over 2 Å below where it would touch the slab from above (by covalent radii).", "energies_eV": {"barrier for hopping, in the easiest direction": {"r²SCAN+rVV10": 0.141, "PBEsol": 0.156, "RPBE": 0.105}, "adsorption energy": {"r²SCAN+rVV10": -1.725, "PBEsol": -1.613, "RPBE": -0.987}}, "agreement_between_methods": ["The barrier for hopping spans 0.051 eV among these 3 methods, or 38% of their mean size.", "The adsorption energy spans 0.738 eV among these 3 methods, or 51% of their mean size.", "They agree on the sign of each energy that more than one of them gives."], "rates_per_second": {"about": "At 25, 100, 250 and 400 °C, for crossing one copy of that saddle from the site that its barrier counts from, by transition-state theory with no tunnelling or recrossing. Every method takes r²SCAN+rVV10's prefactors, which treat the adatom alone, on a held slab, as a quantum harmonic oscillator. The prefactors haven't been checked against measurements, and an error of 0.1 eV in a barrier changes a rate 49-fold at 25 °C and 5.6-fold at 400 °C.", "hopping, in the easiest direction": {"prefactor": "1.3e12, 1.3e12, 1.3e12, 1.3e12 (from vibrations of 1.2, 2.9 and 4.4 THz at the site, and 2.5 and 4.6 THz across the saddle)", "note": "The barrier is under 3 kT from 250 °C in RPBE, and from 400 °C in r²SCAN+rVV10 and PBEsol. The motion is then no longer by separate hops, and the rate is only a scale.", "r²SCAN+rVV10": "5.4e9, 1.6e10, 5.8e10, 1.2e11", "PBEsol": "3.0e9, 1.0e10, 4.1e10, 8.9e10", "RPBE": "2.2e10, 5.0e10, 1.3e11, 2.1e11", "fastest_over_slowest": "7.3, 4.9, 3.1, 2.4"}}, "routes_in_r²SCAN+rVV10": {"barrier for hopping, in the easiest direction": "Routes of this height span the whole plane. On the corrected potential one of them has 2 moves, of 0.7 and 2.3 Å, and advances by (2.9, 0.0) Å."}, "sites_and_saddles_in_r²SCAN+rVV10": {"lowest site": {"place": "0.3 Å from a long bridge (the lattice's own site)", "nearest_neighbours_A": "2 Nb at 2.67, 1 Nb at 2.86", "height_over_the_clean_slab's_outermost_atom_A": 2.02, "most_displaced_atom_of_the_slab": "Nb, by 0.06 Å", "adatom's_Bader_charge_e": -0.26, "adatom's_Hirshfeld_moment_muB": 0.0, "change_in_the_work_function_eV": -0.19, "atoms_around_the_adatom_A": "Zn 0.00 0.00 0.00; Nb 0.70 1.59 -2.03; Nb -1.26 -1.19 -2.03; Nb 1.68 -1.19 -1.98; Nb -2.16 1.53 -1.97; Nb -0.26 0.18 -4.22"}, "saddle of the hop": {"energy_over_the_lowest_site_eV": 0.141, "place": "a short bridge", "nearest_neighbours_A": "2 Nb at 2.64", "height_over_the_clean_slab's_outermost_atom_A": 2.11, "most_displaced_atom_of_the_slab": "Nb, by 0.12 Å", "adatom's_Bader_charge_e": -0.23, "adatom's_Hirshfeld_moment_muB": 0.0, "change_in_the_work_function_eV": -0.25, "adatom's_rough_share_of_the_motion_along_the_path": 0.98, "atoms_around_the_adatom_A": "Zn 0.00 0.00 0.00; Nb 1.53 -0.05 -2.16; Nb -1.53 0.05 -2.16; Nb -0.45 -2.65 -2.03; Nb 0.45 2.65 -2.03; Nb 2.41 -2.73 -2.08; Nb -2.41 2.73 -2.08"}}, "clean_surface": {"work_function_eV": {"r²SCAN+rVV10": 4.67, "PBEsol": 4.6, "RPBE": 4.35}, "top_layer's_d_band_centre_from_the_Fermi_level_eV": {"r²SCAN+rVV10": {"Nb": 0.98}}}, "free_atom": {"moment_muB": {"r²SCAN+rVV10": 0.0, "PBEsol": 0.0, "RPBE": 0.0}}, "run_times": ["r²SCAN+rVV10 relaxation of a bulk metal in the DFT code (1 atoms): 10 s on 8 vCPUs (AMD EPYC).", "r²SCAN+rVV10 relaxation of a clean slab (64 atoms): 424 s on 16 vCPUs (AMD EPYC).", "search for sites and paths on the learned potential PET-MAD-S v1.6.0 (65 atoms): 105 s on 8 vCPUs (Intel Xeon).", "r²SCAN+rVV10 single points that steer the search in the DFT code, 2 runs (65 atoms): 16 to 19 s each on one H100.", "search for sites and paths on the learned potential PET-MAD-S v1.6.0, corrected to the DFT points so far, 3 runs (65 atoms): 61 to 294 s each on 8 vCPUs (AMD EPYC, Intel Xeon).", "r²SCAN+rVV10 points that settle a minimum, and its search for lower states, in the DFT code (65 atoms): 47 s on one H100.", "r²SCAN+rVV10 points that settle a saddle, and its search for lower states, in the DFT code, 2 runs (65 atoms): 60 to 62 s each on one H100.", "r²SCAN+rVV10 single point of a clean slab, with the search for lower states, in the DFT code (64 atoms): 1,320 s on 16 vCPUs (Intel Xeon).", "r²SCAN+rVV10 states of a free atom in the DFT code (1 atoms): 23 s on 8 vCPUs (AMD EPYC).", "r²SCAN+rVV10 single points for the adatom's vibrations in the DFT code, 2 runs (65 atoms): 19 to 21 s each on one H100.", "PBEsol relaxation of a bulk metal in the DFT code (1 atoms): 8 s on 8 vCPUs (AMD EPYC).", "PBEsol relaxation of a clean slab, 2 runs (64 atoms): 22 to 318 s each on 16 vCPUs (AMD EPYC).", "PBEsol single point of a clean slab, with the search for lower states, in the DFT code (64 atoms): 333 s on 16 vCPUs (AMD EPYC).", "PBEsol states of a free atom in the DFT code (1 atoms): 11 s on 8 vCPUs (AMD EPYC).", "PBEsol points that settle a minimum, and its search for lower states, in the DFT code (65 atoms): 34 s on one H100.", "PBEsol points that settle a saddle, and its search for lower states, in the DFT code, 2 runs (65 atoms): 33 to 40 s each on one H100.", "RPBE relaxation of a bulk metal in the DFT code (1 atoms): 8 s on 8 vCPUs (AMD EPYC).", "RPBE relaxation of a clean slab, 2 runs (64 atoms): 37 to 348 s each on 16 vCPUs (AMD EPYC).", "RPBE single point of a clean slab, with the search for lower states, in the DFT code (64 atoms): 356 s on 16 vCPUs (AMD EPYC).", "RPBE states of a free atom in the DFT code (1 atoms): 7 s on 8 vCPUs (AMD EPYC).", "RPBE points that settle a minimum, and its search for lower states, in the DFT code (65 atoms): 36 s on one H100.", "RPBE points that settle a saddle, and its search for lower states, in the DFT code, 2 runs (65 atoms): 35 to 58 s each on one H100."]}